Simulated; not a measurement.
{"formula": "CaCuAgSn2", "space_group": "I-4m2", "property": "electric field gradients and quadrupole couplings", "method": {"name": "r²SCAN", "program": "dft", "known_error": "In our tests on 74 crystals, 83 quadrupole couplings of various elements lay typically 10% from the measured ones, and within 25% four times in five, though small ones can be far off."}, "notes": ["The gradients are for atoms at rest. Vzz is the tensor's principal value of largest size. A coupling is the size of eQVzz/h, for the isotope's tabulated quadrupole moment Q (Stone, IAEA, INDC(NDS)-0833, 2021).", "Spin–orbit coupling is left out, which can move the gradients at and beside Sn. In our tests it moved some heavy elements' by next to nothing, and Bi's in Bi₂Se₃ by over half.", "The remaining notes are on the crystal's structure and ground state.", "r²SCAN puts grey tin, the reference for Sn, about 0.1 eV per atom too far below white tin, the metal (against the real difference in Mehl et al., arXiv:2010.07168). So a metal's formation energy can be about 0.1 eV too high for each Sn atom, as our fit to measured intermetallics also finds, with a wide scatter. That changes its energy above the hull only where elemental Sn is a competing phase."], "caution": "Some of these results are doubtful; see the notes after them.", "values": {"sites": {"Ca": {"Vzz_1e21_V_per_m2": 0.61, "asymmetry": 0.0, "isotope": "43Ca", "quadrupole_coupling_size_MHz": 0.603, "highest_NQR_line_MHz": 0.129}, "Cu": {"Vzz_1e21_V_per_m2": -0.19, "asymmetry": 0.0, "Vzz_axis": "along c", "isotope": "63Cu", "quadrupole_coupling_size_MHz": 0.989, "highest_NQR_line_MHz": 0.494}, "Ag": {"Vzz_1e21_V_per_m2": -0.75, "asymmetry": 0.0}, "Sn": {"Vzz_1e21_V_per_m2": 6.4, "asymmetry": 0.19}}}, "structure": {"cell": {"a": 4.477, "c": 11.49}, "sites": [["Ca", "2a", 0, 0, 0], ["Cu", "2c", 0, 0.5, 0.25], ["Ag", "2d", 0, 0.5, 0.75], ["Sn", "4e", 0, 0, 0.3785]], "relaxed_in": "r²SCAN", "starting_structure": "a calculated one from the Alexandria database"}, "ground_state": {"method": "r²SCAN", "program": "dft", "energy_above_hull_meV_per_atom": 71, "magnetic_order": "none"}, "notes_on_the_results": {"notes": ["At Cu, a coarser mesh of k-points changes the gradient by 13%.", "By Löwdin's projections, Cu's d orbitals hold 9.77 electrons, and dxy + dx²−y² − (dxz + dyz)/2 − dz² is +0.01, with z along the axis of Vzz. These counts move charge from anions to cations, so they compare only between sites with like neighbours, and to about 0.03 electron. A positive imbalance makes Vzz more positive, but uneven p orbitals, which aren't counted, often outweigh it.", "At Ca, Ag and Sn, a coarser mesh of k-points may change the gradient by up to a quarter, or by 0.04 × 10²¹ V/m² where it is small."]}, "run_times": {"this_property": ["r²SCAN single point with electric field gradients (5 atoms, 3,888 k-points): 23 s on 16 vCPUs (Intel Xeon).", "r²SCAN single point with electric field gradients (5 atoms, 1,600 k-points): 41 s on 4 vCPUs (Intel Xeon).", "r²SCAN single point (5 atoms, 864 k-points): 56 s on 4 vCPUs (Intel Xeon).", "Together these used 13 vCPU-minutes."]}}